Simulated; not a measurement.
{"formula": "Ca2Pd2Si", "space_group": "Fdd2", "property": "surface energy and work function", "of": {"face": "(1 0 0)", "termination": "half a plane of Si, with Ca at 0.83 Å beneath it as cut"}, "method": {"name": "r²SCAN on a slab", "program": "dft", "known_error": "In our r²SCAN tests, work functions were 0.2 eV too low on average and up to 0.7 (37 faces of 16 crystals), and five elements' mean surface energies within 21% of measurement; compounds' are untested."}, "notes": ["The surface stress is rough: in our test on one face of a metal, it went from 0.8 to 1.9 N/m with the mesh and the thickness.", "The cut leaves half of one plane on each side, and a face that ends in a whole plane can have very different values.", "The slab is bare and stoichiometric. A learned potential (PET-OMat) chose its cut and starting positions, from which r²SCAN relaxed it. A reconstruction may have been missed, and no other thickness was tried."], "values": {"surface_energy_J_per_m2": 1.09, "work_function_eV": 3.35, "tensile_surface_stress_averaged_over_directions_N_per_m": 1.2, "outer_atoms_move_out_from_slab_middle_A": {"Si": -0.42}}, "structure": {"cell": {"a": 9.905, "b": 15.155, "c": 5.597}, "sites": [["Ca", "16b", 0.0839, 0.2033, 0], ["Pd", "16b", 0.0925, 0.1276, 0.4958], ["Si", "8a", 0, 0, 0.2769]], "relaxed_in": "r²SCAN", "starting_structure": "a calculated one, made by putting other elements into a structure from the Materials Project or the Crystallography Open Database and relaxing it with the learned potential PET-OMat", "slab": {"atoms": 60, "thickness_A": 14.9, "surface_cell": {"a": 5.6, "b": 15.15, "gamma": 90.0}}}, "ground_state": {"method": "r²SCAN", "program": "dft", "energy_above_hull_meV_per_atom": 0, "magnetic_order": "none"}, "notes_on_the_results": {"notes": ["The cut breaks 14.1 Ca–Pd (3.02 to 3.18 Å), 11.8 Ca–Ca (3.55 to 3.70 Å), 11.8 Ca–Si (3.20 to 3.45 Å), 4.7 Pd–Pd (2.85 Å) and 4.7 Pd–Si (2.43 to 2.47 Å) bonds per nm², besides 2.4 Ca–Si (3.55 Å) contacts, for the two new faces together.", "Another cut of this face gives 1.1 J/m², as the mean of its two sides."]}, "run_times": {"this_property": ["The learned potential PET-OMat, first guess at the structure, which DFT may not use (10 atoms): 8 s on 4 vCPUs (AMD EPYC).", "The learned potential PET-OMat, screening and relaxations of candidate slabs, 3 runs (at most 112 atoms): from 42 s (1 face) to 3.3 min (13 faces) on 16 vCPUs (Intel Xeon), summing to 4.7 min.", "r²SCAN relaxation in a fixed cell, 7 runs (cell with vacuum): from 45 s (20 atoms, 49 k-points, 5 steps) to 3.3 min (60 atoms, 21 k-points, 5 steps) on 16 vCPUs (AMD EPYC), summing to 11 min.", "r²SCAN single point, 14 runs: from 27 s (10 atoms, 900 k-points) to 3.4 min (60 atoms, 40 k-points, cell with vacuum) on 16 vCPUs, summing to 20 min.", "Together these used 9.7 vCPU-hours.", "These runs were for 7 cuts of its faces together."]}}